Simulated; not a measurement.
{"formula": "LiV3O8", "space_group": "P2_1/m", "property": "the optical frequencies, with the atoms that move in each", "method": {"name": "lattice dynamics at Γ, starting from the crystal as relaxed in PBE+D3", "program": "our DFT code", "run_in": "PBE+D3", "as_run": ["Our DFT code calculated the vibrations at Γ by perturbation theory in PBE+D3, for the relaxed crystal."], "in_general": "The harmonic frequencies at the zone centre of the primitive cell are calculated in the ground state's own method and magnetic order, for a metal or an insulator. They leave out the longitudinal shift, anharmonicity and the rest of the zone, so they can't show that a crystal is stable. Against 15 or more crystals' measurements, r²SCAN's and HSE06's highest frequency was typically 2 or 3% off, more if soft. Our DFT code gives the force constants, or VASP the forces on displaced atoms, from which our own scripts take them. The scripts impose the crystal's symmetry and the acoustic sum rule, and find the modes."}, "notes": ["Our DFT code calculated the vibrations at Γ by perturbation theory in PBE+D3, for the relaxed crystal."], "caution": "Some of these results are doubtful; see the notes after them.", "structure": {"cell": {"a": 6.653, "b": 3.556, "c": 11.759, "beta": 104.4}, "sites": [["Li", "2e", 0.183, 0.25, 0.18], ["V", "2e", 0.6983, 0.25, 0.038], ["V", "2e", 0.7285, 0.25, 0.3072], ["V", "2e", 0.866, 0.25, 0.5808], ["O", "2e", 0.0548, 0.25, 0.4288], ["O", "2e", 0.1814, 0.25, 0.676], ["O", "2e", 0.3922, 0.25, 0.9586], ["O", "2e", 0.5007, 0.25, 0.2197], ["O", "2e", 0.6646, 0.25, 0.4506], ["O", "2e", 0.7583, 0.25, 0.689], ["O", "2e", 0.8265, 0.25, 0.9375], ["O", "2e", 0.8764, 0.25, 0.1731]], "relaxed_in": "PBE+D3", "starting_structure": "a calculated one from the Materials Project"}, "values": {"lowest_optical_vibration_at_Γ_in_cm⁻¹": -40, "highest_vibration_at_Γ_without_the_longitudinal_shift_in_cm⁻¹": 1034}, "notes_on_the_results": {"notes": ["Optical vibrations at Γ in cm⁻¹, each with the element that has the largest share of its kinetic energy: 40i (93% Li), 39i (94% Li), 61 (76% V), 73 (57% O), 75 (70% V), 82 (51% V), 96 (70% V), 115 (63% V), 135 (75% V), 144 (48% O), 149 (51% V), 170 (66% V), 184 (65% Li), 185 (47% Li), 191 (41% O), 205 (84% O), 206 (60% O), 209 (50% O), 215 (56% O), 226 (71% O), 235 (85% O), 236 (81% O), 240 (95% O), 242 (72% O), 251 (65% O), 254 (80% O), 261 (80% O), 264 (69% O), 266 (88% O), 273 (73% O), 278 (82% O), 281 (81% O), 296 (80% O), 305 (70% O), 307 (92% O), 307 (91% O), 308 (91% O), 314 (76% O), 329 (59% O), 363 (64% Li), 365 (63% O), 380 (73% O), 390 (48% Li), 436 (83% O), 446 (88% O), 449 (94% O), 463 (88% O), 465 (88% O), 488 (84% O), 491 (96% O), 502 (84% O), 513 (84% O), 525 (99% O), 552 (76% O), 576 (69% O), 609 (98% O), 611 (66% O), 644 (99% O), 699 (87% O), 710 (81% O), 721 (97% O), 791 (75% O), 807 (82% O), 953 (75% O), 968 (76% O), 982 (75% O), 985 (75% O), 1021 (74% O), 1034 (74% O). In a polar crystal these are the transverse frequencies.", "The lowest frequency is too near zero to tell whether the crystal would distort, since for such a vibration a real one under 47 cm⁻¹ can't be told from an imaginary one.", "With an imaginary vibration, no element's frequency in step with its copies is given, nor the root mean square of all."], "on_the_method": {"caveats": ["The lowest frequency is too near zero to tell whether the crystal would distort, since for such a vibration a real one under 47 cm⁻¹ can't be told from an imaginary one."]}}, "run_times": {"this_calculation": ["Our DFT code, PBE+D3 DFPT Γ-point phonons with their ground state (24 atoms, 60 k-points): 4.9 min on 16 vCPUs (AMD EPYC)."]}}